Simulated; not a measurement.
{"material": "amorphous Si₄₄Ge₁₆Se₂₆Te₁₄", "nominal_atomic_percent": {"Ge": 16.0, "Se": 26.0, "Si": 44.0, "Te": 14.0}, "how_its_cells_were_made": "A learned potential (a NEP) cooled 6 melts of about 100 atoms (starting temperature 1200 K) at 0.7 K/ps, under 0.3 GPa, and another, PET-MAD, annealed them. VASP, in r²SCAN+rVV10 without spin, then relaxed each glass's atoms and volume at 0 K. The melts were cooled under a load, which was chosen to bring six trial glasses near their measured densities. So fast a quench leaves more disorder than a real glass has, and the composition may really crystallise or unmix.", "cell": "Number 4 of 6. One cell's values scatter about the glass's.", "atoms_in_the_cell": {"Ge": 16, "Se": 26, "Si": 44, "Te": 14}, "structure": {"method": "A learned potential's quench, last relaxed in r²SCAN+rVV10 by our DFT code.", "cubic_cell_side_angstrom": 13.819, "positions_angstrom": {"Ge": [[4.2, 12.22, 12.98], [3.96, 1.89, 9.17], [4.23, 0.89, 0.03], [6.63, 12.28, 9.15], [4.95, 6.15, 8.48], [1.17, 5.77, 0.89], [4.4, 0.61, 2.45], [9.49, 8.45, 4.95], [9.02, 9.76, 8.09], [12.44, 2.04, 12.82], [12.3, 12.43, 12.73], [5.22, 2.67, 3.46], [3.98, 5.98, 5.91], [9.32, 7.32, 1.03], [4.22, 11.76, 8.75], [8.9, 3.02, 8.57]], "Se": [[1.5, 7.33, 2.73], [13.45, 11.33, 3.92], [11.34, 6.62, 0.06], [12.73, 10.32, 11.51], [7.35, 3.91, 10.18], [5.58, 8.71, 12.67], [13.42, 3.94, 1.1], [0.1, 11.66, 8.14], [0.43, 6.83, 12.67], [7.27, 0.36, 10.52], [2.39, 9.38, 11.16], [10.54, 12.72, 9.74], [12.53, 0.7, 2.78], [9.16, 9.48, 0.09], [11.86, 3.9, 11.23], [5.87, 8.81, 5.77], [10.13, 1.1, 13.09], [1.54, 3.5, 4.24], [9.34, 5.24, 7.72], [9.87, 11.85, 2.72], [8.88, 2.21, 2.66], [2.07, 2.06, 0.15], [13.52, 0.42, 11.18], [0.76, 1.22, 6.78], [5.41, 8.35, 9.25], [10.07, 1.54, 5.75]], "Si": [[7.09, 3.65, 2.33], [9.64, 2.87, 0.58], [6.07, 2.73, 5.76], [6.92, 9.91, 0.34], [9.35, 11.68, 6.56], [9.18, 6.69, 3.38], [0.47, 13.03, 2.6], [6.21, 5.09, 5.55], [3.85, 12.29, 6.46], [4.42, 4.84, 12.9], [3.52, 6.51, 3.52], [7.99, 1.55, 6.82], [5.58, 2.73, 12.85], [0.95, 4.67, 8.04], [5.95, 12.49, 5.47], [7.25, 6.03, 7.39], [11.27, 4.64, 1.19], [3.45, 9.49, 9.15], [7.05, 5.73, 3.44], [1.95, 7.13, 10.97], [3.65, 5.49, 10.68], [5.92, 2.18, 10.59], [8.87, 10.7, 4.46], [5.49, 7.21, 2.4], [7.51, 3.64, 0.05], [12.95, 13.59, 7.45], [11.26, 2.79, 9.36], [12.13, 10.99, 9.45], [11.31, 9.11, 8.27], [3.96, 2.27, 6.75], [11.05, 13.24, 6.08], [5.75, 9.6, 2.31], [5.53, 6.73, 0.04], [11.64, 12.71, 3.89], [2.74, 0.41, 5.91], [2.58, 13.42, 3.68], [0.72, 6.9, 8.95], [12.06, 0.6, 9.43], [3.44, 4.22, 3.08], [7.85, 8.19, 6.71], [7.54, 13.06, 7.06], [6.52, 10.53, 4.33], [2.52, 4.11, 6.27], [2.9, 4.13, 0.73]], "Te": [[11.95, 8.63, 5.85], [2.93, 13.52, 10.19], [7.85, 6.03, 13.03], [1.99, 3.5, 10.18], [0.88, 12.26, 0.24], [1.83, 8.53, 7.35], [12.09, 7.13, 9.63], [12.48, 3.84, 7.31], [6.92, 12.26, 13.33], [11.13, 5.17, 3.66], [3.57, 10.49, 1.3], [3.03, 10.97, 4.4], [6.61, 13.28, 3.12], [8.06, 10.47, 10.39]]}}, "density": {"method": "The volume that VASP's r²SCAN+rVV10 gave after the learned potential's quench.", "known_error": "It was about 4% under the measured density in 32 chalcogenide glasses and films.", "g_per_cm3": 3.93}, "thermal_conductivity": {"method": "Calculated by the harmonic theory of Allen and Feldman, in r²SCAN+rVV10 without spin, by our plane-wave PAW DFT code. That relaxed the cell's atoms again at its volume, to 0.003 eV/Å, and found its force constants by perturbation theory, at 300 eV and Γ. They were interpolated to 4×4×4 wavevectors. The long-ranged forces of the Born charges are left out in this cell, where the filled and empty levels at that k-point, which may be a defect's, lie within 0.5 eV, and the levels there are smeared by 0.05 eV. A mode's diffusivity sums its couplings to the others by the heat flux, and we gave that sum's delta function a Gaussian's standard deviation of 0.58 meV, which is four spacings of the lower half of the modes. The modes have Bose–Einstein statistics, and the structure is frozen at every temperature. Anharmonicity, the long free paths of sound waves, any electrons' heat and a film's interfaces are left out.", "known_error": "It usually reads low, and it failed its check on changes. For about 35 chalcogenide glasses and films at room temperature, it gave a median of about 0.75 of the measured value, and 0.6 to 1.15 for eight in ten. Most bulk selenides read about 0.7, as did Ge₂Sb₂Te₅, the best-measured film, while one laboratory's films and two Te-rich glasses mostly read high. It followed the changes among bulk Ge–Ga–Se glasses, but among like tellurides it did worse than assuming none. Other temperatures are unchecked, and many such glasses soften or crystallise below 600 K.", "at_300_k_w_per_m_k": 0.207, "along_x_y_and_z_at_300_k_w_per_m_k": [0.219, 0.202, 0.201], "by_temperature_w_per_m_k": {"100 K": 0.168, "150 K": 0.188, "200 K": 0.198, "250 K": 0.204, "300 K": 0.207, "400 K": 0.211, "500 K": 0.213, "600 K": 0.214}}, "run_times": ["r²SCAN+rVV10 relaxation, perturbation theory and Allen–Feldman sums in our DFT code (100 atoms): 554 s on 16 vCPUs (AMD EPYC)."]}